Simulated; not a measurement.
{"formula": "Re4Si7", "space_group": "C2/m", "property": "relaxed structure and ground state", "method": {"name": "BLYP", "program": "dft", "in_general": "The crystal is relaxed with density functional theory in a plane-wave PAW code, using BLYP, a GGA functional, with spin. DFT starts from a learned potential's guess (PET-MAD or PET-OMat) where that lies near the starting structure, and from the starting structure too where the guess goes far. A few collinear magnetic orders are tried wherever a moment survives, and the relaxation keeps the starting symmetry unless such an order lowers it. All this is at 0 K, for perfectly ordered crystals, without zero-point energy, spin–orbit coupling, a Hubbard U or long-range dispersion forces.", "caveats": ["The semiconductor called ReSi₂ lacks an eighth of that Si. This is Re₄Si₇, with those vacancies ordered."]}, "values": {"volume_Å3_per_atom": 14.6, "density_g_per_cm3": 9.74, "formation_energy_eV_per_atom": -0.137, "band_gap_eV": 0.0, "magnetic_order": "none"}, "structure": {"cell": {"a": 23.701, "b": 3.224, "c": 8.421, "beta": 93.6}, "sites": [["Re", "4i", 0.0577, 0, 0.4314], ["Re", "4i", 0.1878, 0, 0.314], ["Re", "4i", 0.3126, 0, 0.1761], ["Re", "4i", 0.4381, 0, 0.0465], ["Si", "4i", 0.0192, 0, 0.1455], ["Si", "4i", 0.1302, 0, 0.6496], ["Si", "4i", 0.1421, 0, 0.0138], ["Si", "4i", 0.2697, 0, 0.8814], ["Si", "4i", 0.2887, 0, 0.4605], ["Si", "4i", 0.3952, 0, 0.751], ["Si", "4i", 0.4727, 0, 0.3511]], "relaxed_in": "BLYP", "starting_structure": "a calculated one from the Materials Project", "before_relaxation": {"space_group": "Cm", "cell": {"a": 23.299, "b": 3.159, "c": 8.344, "beta": 92.85}, "sites": [["Re", "2a", 0, 0, 0], ["Re", "2a", 0.1162, 0, 0.8603], ["Re", "2a", 0.2461, 0, 0.7404], ["Re", "2a", 0.3714, 0, 0.6063], ["Re", "2a", 0.4967, 0, 0.479], ["Re", "2a", 0.6219, 0, 0.3702], ["Re", "2a", 0.746, 0, 0.2569], ["Re", "2a", 0.8705, 0, 0.114], ["Si", "2a", 0.0378, 0, 0.2848], ["Si", "2a", 0.0777, 0, 0.5751], ["Si", "2a", 0.1742, 0, 0.1253], ["Si", "2a", 0.2032, 0, 0.4507], ["Si", "2a", 0.3285, 0, 0.3119], ["Si", "2a", 0.3433, 0, 0.8905], ["Si", "2a", 0.4525, 0, 0.1844], ["Si", "2a", 0.5306, 0, 0.7798], ["Si", "2a", 0.5824, 0, 0.0745], ["Si", "2a", 0.6639, 0, 0.6784], ["Si", "2a", 0.7619, 0, 0.9712], ["Si", "2a", 0.7896, 0, 0.5455], ["Si", "2a", 0.9153, 0, 0.4139], ["Si", "2a", 0.9261, 0, 0.7871]]}}, "notes_on_the_results": {"notes": ["Relaxed Re₄Si₇: space group C2/m, 22 atoms in the primitive cell, 14.60 Å³ per atom, 9.74 g/cm³", "The crystal began in space group Cm with 22 atoms in the primitive cell, and ended within 0.03 Å of this higher symmetry.", "Neighbours: Re1 and Re3 have 8 Si at 2.44 to 2.64 Å and 4 Re at 3.04 to 3.30 Å. Re2 has 9 Si (8 at 2.53 to 2.69 and 1 at 3.21 Å) and 4 Re (2 at 3.22, 1 at 3.25 and 1 at 3.30 Å). Re4 has 8 Si at 2.52 to 2.64 Å and 4 Re (1 at 3.09, 2 at 3.22 and 1 at 3.23 Å). Si1 has 5 Re (1 at 2.52, 2 at 2.54 and 2 at 2.61 Å) and 5 Si (1 at 2.56, 2 at 2.66 and 2 at 2.69 Å). Si2 has 4 Re (1 at 2.44, 2 at 2.52 and 1 at 3.21 Å) and 7 Si at 2.72 to 3.22 Å. Si3, Si4 and Si6 have 5 Re at 2.52 to 2.69 Å and 4 Si at 2.69 to 2.77 Å. Si5 has 4 Re (1 at 2.50, 2 at 2.53 and 1 at 2.62 Å) and 4 Si (2 at 2.56 and 2 at 2.72 Å). Si7 has 5 Re (2 at 2.58 and 3 at 2.64 Å) and 5 Si (2 at 2.66, 1 at 2.75 and 2 at 2.92 Å).", "DFT ends in this structure from a learned potential's guess, which lay near the starting structure.", "Formation energy: −0.137 eV per atom, from hcp Re (space group P6_3/mmc) and Si (space group Fd-3m).", "Magnetism: no moments. No lower state came from starting with parallel spins.", "Band gap (BLYP): none, as the valence and conduction bands overlap, by at least 0.05 eV. The density of states at the Fermi level, averaged over about 0.1 eV, is 0.03 per eV per atom."]}, "run_times": {"this_calculation": ["The learned potential PET-MAD, first guess at the structure, which DFT may not use (22 atoms): 14 s on 4 vCPUs (AMD EPYC).", "BLYP single point (22 atoms, 40 k-points, spin-polarised): 25 s on 4 vCPUs (AMD EPYC).", "BLYP single point, 4 runs (22 atoms): from 8 s (144 k-points, light settings) to 20 s (270 k-points) on 16 vCPUs, summing to 54 s.", "BLYP relaxation, 2 runs (22 atoms, 144 k-points): 29 s (4 steps) and 35 s (8 steps) on 16 vCPUs (Intel Xeon).", "BLYP single point with band energies, 3 runs (22 atoms, 144 k-points): from 7 s (bands at 15 k-points) to 14 s (bands at 180 k-points) on 16 vCPUs, summing to 31 s.", "Together these used 42 vCPU-minutes."]}}